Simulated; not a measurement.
{"reaction": "TaCl4(NiPr2) → TaCl4(NHiPr) + propene", "what": "Loss of an alkene from NiPr2 in tetrachloro(diisopropylamido)tantalum, in the gas", "ligands": {"NiPr2": "diisopropylamido", "NHiPr": "isopropylamido"}, "about": "Each species is calculated as one uncharged molecule in vacuum, in its lowest form found, whatever its form in a real solid, liquid or vapour. Molecules are chosen to fill series, and some have never been made.", "series": ["Loss of an alkene from X in TaCl4X, in the gas"], "method": {"program": "The DFT code, in Gaussian basis sets, with all electrons and scalar relativity (X2C).", "structures": "Shapes, conformers and spins were searched with the learned potential OrbMol-v2. The lowest few of each spin were then relaxed in PBE0-D3(BJ), which also gave the harmonic vibrations. That used x2c-TZVPPall on C and H, and the energies' basis on other atoms.", "energies": "Single points on those structures, each with a search for lower electronic states, in x2c-TZVPPall (quadruple zeta from K on) with added diffuse functions, and with no counterpoise correction. Open shells are unrestricted, and so is a singlet where that lowers it. Each species has the spin that is lowest in ωB97M-V, which is the main method. ωB97M(2) is a double hybrid.", "CCSD(T)": "On restricted Hartree–Fock orbitals, in x2c-TZVPPall, plus MP2's change on going to x2c-QZVPPall with added diffuse functions. Hf to Hg instead have cc-pwCVTZ-PP and cc-pwCVQZ-PP, with core potentials. The valence is correlated, with any shells just under it, and the rest is frozen. It isn't extrapolated to a complete basis.", "thermal_terms": "An ideal gas at 1 bar, of rigid rotors with PBE0-D3(BJ)'s unscaled harmonic vibrations. The entropy of modes under about 100 cm⁻¹ is damped by Grimme's formula. Only one conformer counts, so entropies and free energies of floppy molecules are rough. All the methods share these terms, and the spin–orbit shift.", "charges_and_bond_orders": "Intrinsic charges and spin populations come from the DFT code's own form of intrinsic atomic orbitals, and bond orders are Wiberg–Mayer indices in similar orbitals.", "spin_orbit_coupling": "Its shift is that of self-consistent two-component PBE0, in a triple-zeta basis with spin–orbit core potentials on heavy atoms. A light degenerate radical has its first-order lowering instead, and a free F, Cl or Br atom has its hydride's shift plus that lowering (an atom's from the DFT code's built-in PBE atom)."}, "check_against_measurements": "This kind of step is unchecked, as the check had no such case. On 16 measured enthalpies of reductive elimination (of H2, CH4, SiH4 or a halogen, mostly from groups 13 and 14), ωB97M-V is off by a mean of 11 kJ/mol (3.7%), and passes the marks that were set beforehand.", "check_of_the_search": "Of 139 random reactions that were searched again, with 2.5 times the effort and other random starts, 0 of 263 species and 2 of 32 saddles came out over 4 kJ/mol lower. The largest fall in a barrier was 41 kJ/mol (13%). The reaction enthalpies moved by a mean of 0.1 kJ/mol (0.04%). That leaves out 1 whose repeat hadn't ended.", "products_less_reactants": {"enthalpy_at_298_K_kJ_per_mol": {"ωB97M-V": 67.5, "PBE0-D3(BJ)": 77.6, "r²SCAN-D4": 66.2, "ωB97M(2)": 74.2, "CCSD(T)": 69.2}, "agreement": "The 5 values agree on its sign. They span 11 kJ/mol, or 17% of ωB97M-V's.", "its_parts_kJ_per_mol": {"ωB97M-V electronic energy": 77.9, "spin–orbit shift": 0.2, "PBE0-D3(BJ) zero-point energy": -13.1, "heating to 298 K": 2.5}, "PBE0-D3(BJ)_entropy_at_298_K_J_per_mol_K": 196, "ωB97M-V_Gibbs_energy_at_1_bar_kJ_per_mol": {"298 K": 9, "500 K": -31, "700 K": -71}, "D3(BJ)_dispersion's_part_of_PBE0's_value_kJ_per_mol": 30.2}, "barrier": {"path": "One step, in the reactant's spin, in which a hydrogen moves from the alkyl group's second carbon to the ligand's donor atom, whose bond to that group breaks. No other mechanism was searched, and one may be faster.", "search": "It's the lowest found in 32 tries with the learned potential OrbMol-v2, refined in PBE0-D3(BJ). Only the potential's own saddle, which lies close by, was followed downhill to both sides.", "check_against_measurements": "This kind of step is unchecked, as the check had no such case. A check on 9 measured activation energies (of β-hydride elimination from alkyls of B, Al and Ga, and of the decay of SiH4, Si2H6 and GeH4) missed its marks, as only 5 gave a saddle in PBE0. With ωB97M-V added for such saddles, 9 of the same cases give one, and ωB97M-V is off by a mean of 10 kJ/mol (6.3%), and most on Si2H6, whose saddle lies under its products. Its changes between like molecules are 83% off, and too few are clear for a verdict.", "from_the_separate_reactants_to_the_saddle_without_tunnelling": {"enthalpy_at_298_K_kJ_per_mol": {"ωB97M-V": 191.7, "PBE0-D3(BJ)": 199.9, "r²SCAN-D4": 187.6, "ωB97M(2)": 192.0, "CCSD(T)": 197.8}, "agreement": "The 5 values agree on its sign. They span 12 kJ/mol, or 6% of ωB97M-V's.", "its_parts_kJ_per_mol": {"ωB97M-V electronic energy": 209.6, "spin–orbit shift": 0.4, "PBE0-D3(BJ) zero-point energy": -20.9, "heating to 298 K": 2.6}, "PBE0-D3(BJ)_entropy_at_298_K_J_per_mol_K": 19, "ωB97M-V_Gibbs_energy_at_1_bar_kJ_per_mol": {"298 K": 186, "500 K": 183, "700 K": 180}, "D3(BJ)_dispersion's_part_of_PBE0's_value_kJ_per_mol": 3.6}, "saddle_in_PBE0-D3(BJ)": {"imaginary_wavenumber_cm⁻¹": 387, "breaking": [{"bond": "C–H", "length_Å": 1.153, "order": 0.69}, {"bond": "N–C", "length_Å": 2.914, "order": 0.05}], "forming": [{"bond": "N–H", "length_Å": 2.007, "order": 0.06}], "moving_hydrogen's_intrinsic_charge_e": 0.3, "centre's_intrinsic_charge_e": 1.27, "atoms_Å": "Ta 0.000 0.000 0.000; Cl 1.524 1.388 1.257; Cl 1.256 0.558 -1.885; Cl -1.558 0.496 1.768; Cl -1.854 -0.387 -1.370; C 2.271 -1.396 3.240; C 0.848 -1.154 3.278; C -0.162 -2.134 3.329; N 0.560 -1.629 0.417; C 1.134 -2.926 0.228; C 2.524 -2.809 -0.381; C 0.212 -3.784 -0.629; H 2.554 -2.442 3.161; H 2.721 -0.762 2.468; H 2.654 -0.979 4.188; H 0.528 -0.115 3.196; H 0.135 -3.148 3.577; H -0.287 -2.056 2.186; H -1.128 -1.798 3.698; H 1.229 -3.419 1.211; H 2.459 -2.338 -1.362; H 3.175 -2.192 0.240; H 2.978 -3.796 -0.493; H -0.780 -3.858 -0.181; H 0.099 -3.332 -1.616; H 0.623 -4.788 -0.745"}}, "rates": {"method": "Transition-state theory for this one path, with no tunnelling or recrossing. It's capped where the step or its reverse would outrun the collisions of hard spheres 5 Å across. It's the forward rate alone, in the high-pressure limit, so a small molecule at a reactor's pressure can be far slower, and a surface far faster. The rates aren't checked against measurements, and an error of 10 kJ/mol changes one 8-fold at 300 °C. The methods share their entropies, whose error can be tenfold too, and isn't in the spread.", "200 °C": {"log10_of_the_rate_per_s": {"ωB97M-V": -7.3, "PBE0-D3(BJ)": -8.2, "r²SCAN-D4": -6.8, "ωB97M(2)": -7.3, "CCSD(T)": -7.9}, "spread_across_methods_in_powers_of_ten": 1.4, "in_ωB97M-V": {"set_by": "the saddle", "ΔH_kJ_per_mol": 193, "log10_of_the_prefactor_of_exp(−ΔH/RT)_per_s": 14.0}}, "300 °C": {"log10_of_the_rate_per_s": {"ωB97M-V": -3.5, "PBE0-D3(BJ)": -4.3, "r²SCAN-D4": -3.1, "ωB97M(2)": -3.5, "CCSD(T)": -4.1}, "spread_across_methods_in_powers_of_ten": 1.1, "in_ωB97M-V": {"set_by": "the saddle", "ΔH_kJ_per_mol": 193, "log10_of_the_prefactor_of_exp(−ΔH/RT)_per_s": 14.1}}, "400 °C": {"log10_of_the_rate_per_s": {"ωB97M-V": -0.9, "PBE0-D3(BJ)": -1.5, "r²SCAN-D4": -0.5, "ωB97M(2)": -0.9, "CCSD(T)": -1.3}, "spread_across_methods_in_powers_of_ten": 1.0, "in_ωB97M-V": {"set_by": "the saddle", "ΔH_kJ_per_mol": 193, "log10_of_the_prefactor_of_exp(−ΔH/RT)_per_s": 14.1}}}, "species": [{"species": "TaCl4(NiPr2)", "name": "tetrachloro(diisopropylamido)tantalum", "formula": "C6H14Cl4NTa", "spin": "singlet", "starts_relaxed": {"by the learned potential": 32, "by DFT, until clearly higher": 2}, "in_PBE0-D3(BJ)": {"bonds_to_the_centre": [{"ligand": "Cl", "count": 2, "distances_Å": {"Ta–Cl": 2.354}, "bond_order": 0.82, "relaxed_force_constant_N_per_m": 190, "ligand's_intrinsic_charge_e": -0.39}, {"ligand": "Cl", "count": 1, "distances_Å": {"Ta–Cl": 2.286}, "bond_order": 1.04, "relaxed_force_constant_N_per_m": 223, "ligand's_intrinsic_charge_e": -0.27}, {"ligand": "Cl", "count": 1, "distances_Å": {"Ta–Cl": 2.317}, "bond_order": 0.95, "relaxed_force_constant_N_per_m": 205, "ligand's_intrinsic_charge_e": -0.32}, {"ligand": "NiPr2", "count": 1, "distances_Å": {"Ta–N": 1.898}, "bond_order": 1.26, "relaxed_force_constant_N_per_m": 452, "ligand's_intrinsic_charge_e": 0.0}], "angles_degrees": {"Cl–Ta–Cl": [87, 88, 89, 129, 169], "Cl–Ta–N": [95, 96, 112, 118]}, "centre's_charge_e": {"intrinsic": 1.35, "Bader": 2.61}, "dipole_moment_D": 5.37, "highest_filled_level_eV": -7.6, "orbital_gap_eV": 4.73, "zero_point_energy_kJ_per_mol": 526.6, "entropy_at_298_K_J_per_mol_K": 571, "strongest_harmonic_infrared_bands_[cm⁻¹,km/mol]": [[344, 149], [393, 70], [1202, 64], [3058, 42], [3137, 61]], "atoms_Å": "Ta 0.000 0.000 0.000; Cl 1.961 1.247 0.377; Cl 0.433 0.089 -2.242; Cl -1.092 1.533 1.352; Cl -2.125 -0.859 -0.520; C 2.065 -1.577 2.845; C 0.663 -1.472 2.269; C -0.325 -2.444 2.894; N 0.665 -1.590 0.796; C 1.202 -2.831 0.216; C 2.542 -2.580 -0.459; C 0.207 -3.488 -0.724; H 2.484 -2.574 2.693; H 2.727 -0.841 2.388; H 2.032 -1.391 3.919; H 0.305 -0.457 2.500; H -0.370 -2.284 3.972; H -0.023 -3.480 2.725; H -1.323 -2.302 2.478; H 1.363 -3.508 1.059; H 2.421 -1.928 -1.326; H 3.249 -2.108 0.223; H 2.966 -3.525 -0.802; H -0.752 -3.655 -0.234; H 0.030 -2.872 -1.607; H 0.603 -4.449 -1.058"}}, {"species": "TaCl4(NHiPr)", "name": "tetrachloro(isopropylamido)tantalum", "formula": "C3H8Cl4NTa", "spin": "singlet", "starts_relaxed": {"by the learned potential": 32, "by DFT, until clearly higher": 1}, "in_PBE0-D3(BJ)": {"bonds_to_the_centre": [{"ligand": "Cl", "count": 2, "distances_Å": {"Ta–Cl": 2.294}, "bond_order": 0.96, "relaxed_force_constant_N_per_m": 233, "ligand's_intrinsic_charge_e": -0.31}, {"ligand": "Cl", "count": 1, "distances_Å": {"Ta–Cl": 2.318}, "bond_order": 0.94, "relaxed_force_constant_N_per_m": 216, "ligand's_intrinsic_charge_e": -0.31}, {"ligand": "Cl", "count": 1, "distances_Å": {"Ta–Cl": 2.331}, "bond_order": 0.9, "relaxed_force_constant_N_per_m": 206, "ligand's_intrinsic_charge_e": -0.34}, {"ligand": "NHiPr", "count": 1, "distances_Å": {"Ta–N": 1.926}, "bond_order": 1.2, "relaxed_force_constant_N_per_m": 390, "ligand's_intrinsic_charge_e": -0.1}], "angles_degrees": {"Cl–Ta–Cl": [91, 126, 177], "Cl–Ta–N": [88, 89, 117]}, "centre's_charge_e": {"intrinsic": 1.38, "Bader": 2.64}, "dipole_moment_D": 3.62, "highest_filled_level_eV": -8.16, "orbital_gap_eV": 4.97, "zero_point_energy_kJ_per_mol": 304.2, "entropy_at_298_K_J_per_mol_K": 502, "strongest_harmonic_infrared_bands_[cm⁻¹,km/mol]": [[358, 169], [391, 134], [569, 63], [1134, 131], [1396, 88]], "atoms_Å": "Ta 0.000 0.000 0.000; Cl -0.461 1.564 1.614; Cl 1.175 0.365 -1.937; Cl -1.987 0.490 -1.089; Cl 1.963 -0.609 1.101; C -1.636 -3.404 -1.244; C -1.858 -2.561 0.001; C -2.238 -3.404 1.205; N -0.653 -1.785 0.308; H -0.819 -4.113 -1.091; H -2.537 -3.970 -1.485; H -1.387 -2.772 -2.097; H -2.655 -1.844 -0.196; H -3.154 -3.960 1.004; H -1.453 -4.129 1.436; H -2.399 -2.779 2.085; H 0.035 -2.373 0.767"}}, {"species": "propene", "name": "propene", "formula": "C3H6", "smiles": "C=CC", "spin": "singlet"}], "run_times": ["search over shapes, conformers and spins, with the learned potential OrbMol-v2, 3 runs (9 to 26 atoms): 18 to 373 s each on 4 vCPUs (AMD EPYC, Intel Xeon).", "PBE0-D3(BJ) relaxations and vibrations, in the DFT code (26 atoms): 595 s on 16 vCPUs (AMD EPYC).", "single points in four functionals, with PBE0's charges and bond orders, in the DFT code, 2 runs (26 atoms): 209 to 229 s each on 16 vCPUs (AMD EPYC).", "PBE0-D3(BJ) relaxations and vibrations, in the DFT code (17 atoms): 610 s on 8 vCPUs (AMD EPYC).", "single points in four functionals, with PBE0's charges and bond orders, in the DFT code (17 atoms): 285 s on 8 vCPUs (Intel Xeon).", "PBE0-D3(BJ) relaxations and vibrations, in the DFT code (9 atoms): 12 s on 4 vCPUs (AMD EPYC).", "single points in four functionals, with PBE0's charges and bond orders, in the DFT code (9 atoms): 27 s on 4 vCPUs (AMD EPYC).", "PBE0 single points without and with spin–orbit coupling, in the DFT code, 3 runs (17 to 26 atoms): 36 to 73 s each on 8 vCPUs (AMD EPYC, Intel Xeon).", "CCSD(T) in a triple-zeta basis, and MP2 in a quadruple-zeta one, in the DFT code (26 atoms): 81 s on one H100.", "CCSD(T) in a triple-zeta basis, and MP2 in a quadruple-zeta one, in the DFT code (17 atoms): 572 s on 32 vCPUs (AMD EPYC).", "PBE0 single points without and with spin–orbit coupling, in the DFT code (9 atoms): 4 s on 4 vCPUs (AMD EPYC).", "CCSD(T) in a triple-zeta basis, and MP2 in a quadruple-zeta one, in the DFT code (9 atoms): 7 s on 8 vCPUs (AMD EPYC).", "search for the saddle point, with the learned potential OrbMol-v2 (26 atoms): 686 s on 4 vCPUs (AMD EPYC).", "PBE0-D3(BJ) saddle search and vibrations, in the DFT code (26 atoms): 376 s on 16 vCPUs (AMD EPYC).", "CCSD(T) in a triple-zeta basis, and MP2 in a quadruple-zeta one, in the DFT code (26 atoms): 80 s on one H200."]}